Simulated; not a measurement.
{"formula": "La2MgIr4Ga3", "space_group": "P-4m2", "property": "plasma frequency and Fermi velocity", "method": {"name": "r²SCAN", "program": "The DFT code and BoltzTraP2 26.3.1", "known_error": "In our tests on 28 metals, its plasma frequencies missed the measured ones by 13% in the median and were mostly too high, most of all in the magnets Fe and FeSn, at 1.7 and 2.6 times the measured."}, "notes": ["BoltzTraP2 interpolated the bands from 276 irreducible k-points. The sums over the Fermi surface are at 300 K, without spin–orbit coupling. The plasma frequency is Drude's, unscreened. All electrons are taken to have one mean free path λ, which isn't calculated. Correlations that make electrons heavier are left out."], "values": {"plasma_frequency_eV": 3.38, "rms_fermi_velocity_1e5_m_per_s": 4.49, "resistivity_times_mean_free_path_1e-16_ohm_m2": 20.1, "lowest_plasma_frequency_eV": 3.24, "highest_plasma_frequency_eV": 3.45, "resistivity_times_mean_free_path_along_best_axis_1e-16_ohm_m2": 18.7, "resistivity_times_mean_free_path_along_worst_axis_1e-16_ohm_m2": 23.7}, "structure": {"cell": {"a": 4.265, "c": 10.544}, "sites": [["La", "2g", 0, 0.5, 0.2627], ["Mg", "1a", 0, 0, 0], ["Ir", "1c", 0.5, 0.5, 0.5], ["Ir", "1d", 0, 0, 0.5], ["Ir", "2g", 0, 0.5, 0.8587], ["Ga", "1b", 0.5, 0.5, 0], ["Ga", "2g", 0, 0.5, 0.6207]], "relaxed_in": "r²SCAN", "starting_structure": "a calculated one from the Alexandria database"}, "ground_state": {"method": "r²SCAN", "program": "dft", "energy_above_hull_meV_per_atom": 0, "magnetic_order": "none"}, "notes_on_the_results": {"notes": ["The plasma frequency is 3.45 eV in the ab plane and 3.24 along c, with a root mean square of 3.38. On their own k-mesh, these sums have 0.42 states per eV and atom at the Fermi level.", "The resistivity times λ is 18.7 × 10⁻¹⁶ Ω m² in the ab plane and 23.7 along c, with a harmonic mean of 20.1."]}, "run_times": {"this_property": ["r²SCAN single point with band energies (10 atoms, 256 k-points, bands at 50 k-points): 27 s on 4 vCPUs (AMD EPYC).", "r²SCAN single point with band energies, 4 runs (10 atoms, 256 k-points): from 12 s (bands at 115 k-points) to 30 s (bands at 320 k-points) on 16 vCPUs (AMD EPYC), summing to 89 s.", "BoltzTraP2, band interpolation and Boltzmann transport, 3 runs (10 atoms, 10 bands): from 4 s (50 irreducible k-points) to 7 s (276 irreducible k-points) on 4 vCPUs (AMD EPYC), summing to 18 s.", "Together these used 27 vCPU-minutes."]}}